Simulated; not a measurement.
{"formula": "YScP2", "space_group": "R-3m", "property": "optical response and colour of a metal", "method": {"name": "r²SCAN", "program": "dft", "known_error": "In our tests on 21 metals, its reflectance near 633 nm missed the measured one by 4 percentage points in the median, but by 19 to 28 in copper, TiN and AuAl₂, and in an earlier test by 38 in VN."}, "notes": ["The spectrum is that of independent particles, without local fields or spin–orbit coupling. The free electrons' damping isn't calculated, but taken as 0.1 eV. The transitions between bands are smeared by 0.1 eV, and their lifetimes, which would smooth peaks and dips, are left out.", "A reflectance is a flat surface's at normal incidence, and the colour is that of its mirror reflection in daylight. They and ε are means over polarisations. The film is free-standing and has that mean ε, and the sunlight is AM1.5G. The sphere is far smaller than the wavelength, and a value for a range is a mean over photon energy.", "The lowest plasmon is taken as the first energy at which ε₁ rises through zero with an ε₂ under 2, or under 5 if that zero is sharp. The strongest peak of energy loss can lie far higher."], "structure": {"cell": {"a": 3.895, "c": 19.03}, "sites": [["Y", "3a", 0, 0, 0], ["Sc", "3b", 0, 0, 0.5], ["P", "6c", 0, 0, 0.2449]], "relaxed_in": "r²SCAN", "starting_structure": "a calculated one from the Alexandria database"}, "values": {"unscreened_plasma_energy_of_free_electrons_eV": 2.26, "polarisation_of_plasmon_and_onset": "none, as they are those of the mean ε", "lowest_plasmon_eV": 0.57, "interband_onset_eV": null, "width_of_clear_window_above_plasmon_eV": 0.27, "reflectance_percent": {"450 nm": 37, "550 nm": 38, "633 nm": 39, "650 nm": 39}, "permittivity_at_633_nm": {"ε1": 8.3, "ε2": 12}, "interband_ε2": {"0.5 eV": 1.3, "0.75 eV": 0.34, "1 eV": 5.4, "1.25 eV": 13, "1.5 eV": 14, "2 eV": 11, "3 eV": 10, "5 eV": 8.4}, "colour_CIELAB": {"L*": 68, "a*": 0, "b*": 1, "C*": 1}, "sunlight_absorbed_by_an_opaque_piece_percent": 61, "daylight_through_a_10_nm_film_percent": 36, "width_of_hyperbolic_range_eV": 0.0, "absorption_of_a_small_sphere_in_water_um2_per_um3": {"400 to 700 nm": 13, "700 to 1350 nm": 4.1}, "mean_interband_ε2_from_800_to_2500_nm": 7.0}, "ground_state": {"method": "r²SCAN", "program": "dft", "energy_above_hull_meV_per_atom": 20, "magnetic_order": "none"}, "notes_on_the_results": {"notes": ["With the transitions between bands, the lowest plasmon lies at 0.57 eV, where the mean ε₁ rises through zero and ε₂, with the free electrons' part, is 3.5. With such a loss a zero counts only if its width is under a fifth of its energy, and this one's width is 0.11 eV, which depends on the assumed damping. By axis, the lowest plasmons are: 0.56 eV across c and 0.57 eV along c.", "Up to 8 eV, the mean ε₂ of the transitions between bands has a local peak of 15 at 1.4 eV. It is already over 1 at 0.3 eV, the lowest energy that is looked at, so no onset is given. But it falls under 1 higher up. Counting only energies below 5 eV, it stays there longest from 0.54 eV, and that stretch ends at 0.84 eV. It stays under 1 from the plasmon up to 0.84 eV, which is a clear window of 0.27 eV.", "Between 0.5 and 5 eV, a small sphere of it in water absorbs with its most prominent peak at 0.53 eV, where its cross-section for each volume is 12 μm² per μm³ and ε is −2.2 + 4.1i for the polarisation that absorbs most. By 5 eV that cross-section has risen further, to 53. The sphere's plasmon needs ε₁ near −3.5 and a small ε₂.", "From 5.70 eV to 6.46 eV, ε₁ is negative for one polarisation and positive for another, and that is the widest of several such stretches. But to count as hyperbolic it has to be larger in size than ε₂ in both, and no such range is 0.05 eV wide. Within that stretch it comes nearest at 5.88 eV, where ε is −0.61 + 7.1i across c and 1.1 + 7.0i along c."]}, "run_times": {"this_property": ["r²SCAN single point with independent-particle optics (4 atoms, 864 k-points, 52 bands, k·p interpolation between the k-points): 28 s on 4 vCPUs (AMD EPYC)."]}}